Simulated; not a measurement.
{"formula": "AgPtAsS2", "space_group": "Cmc2_1", "property": "dielectric response", "method": {"name": "r²SCAN perturbation theory, at 0 K", "program": "dft", "known_error": "In our tests against measurements, in r²SCAN, electronic permittivities over 5, in transition metals' compounds, were typically 16% too high (12 crystals), and static ones under 20 in those compounds were 13% off (10, mostly measured at room temperature)."}, "notes": ["The indices and the reflectance, at normal incidence, hold well below the gap and above the vibrations, and the polarisability is by Clausius and Mossotti's relation. A single permittivity is a mean over directions, and the single index and the reflectance follow from the mean electronic permittivity. The principal indices are listed lowest first, and the birefringence is their spread.", "Tensors have x along a and y in the plane of a and b, and a Born tensor is that of the atom at its site's listed position, with a row for each direction of the field. An element's sites are numbered in the structure's order.", "The listed frequencies are harmonic, at Γ and transverse, with each degenerate set given once. Stability away from Γ wasn't calculated.", "The static permittivity is for a cell that keeps its shape, so it leaves out any part from a piezoelectric strain.", "The values leave out spin–orbit coupling.", "The remaining notes are on the crystal's structure and ground state.", "r²SCAN puts Cu's and Ag's filled d levels too high, so such a compound's gap is typically 0.6 to 1.1 eV too narrow, and can close."], "caution": "Some of these results are doubtful; see the notes after them.", "values": {"static_permittivity": 19.2, "electronic_permittivity": 15.9, "ionic_permittivity": 3.3, "refractive_index": 3.99, "principal_refractive_indices": [3.768, 4.037, 4.148], "birefringence": 0.38, "reflectance_below_the_gap": 0.359, "electronic_polarisability_Å3_per_formula_unit": 19.3, "static_permittivity_tensor": [[21.7, 0, 0], [0, 16.0, 0], [0, 0, 19.9]], "electronic_permittivity_tensor": [[17.2, 0, 0], [0, 14.2, 0], [0, 0, 16.3]], "born_charges_e": [{"site": "Ag", "mean": 1.17, "tensor": [[0.93, 0, 0], [0, 1.4, 0.02], [0, -0.25, 1.18]]}, {"site": "Pt", "mean": -1.23, "tensor": [[-0.35, 0, 0], [0, -1.87, -0.36], [0, 0, -1.46]]}, {"site": "As", "mean": 2.84, "tensor": [[2.89, 0, 0], [0, 2.36, 0.48], [0, 1.0, 3.27]]}, {"site": "S1", "mean": -1.25, "tensor": [[-2.78, 0, 0], [0, -0.48, -0.05], [0, 0.75, -0.47]]}, {"site": "S2", "mean": -1.54, "tensor": [[-0.69, 0, 0], [0, -1.4, 0.33], [0, 0.32, -2.52]]}], "infrared_active_frequencies_cm-1": [44, 47, 65, 82, 125, 127, 131, 182, 194, 196, 222, 243, 251, 258, 270, 285, 302, 311, 335, 346, 366, 374], "permittivity_that_each_adds": [0.2, 0.1, 0.21, 0.1, 0.09, 0.12, 0.03, 0.26, 0.19, 0.08, 0.92, 0.3, 0.0, 0.04, 0.02, 0.11, 0.16, 0.01, 0.0, 0.12, 0.18, 0.06], "other_optical_frequencies_cm-1": [41, 89, 186, 213, 274], "highest_polar_longitudinal_frequency_cm-1": 377}, "structure": {"cell": {"a": 3.789, "b": 17.255, "c": 5.93}, "sites": [["Ag", "4a", 0, 0.0373, 0], ["Pt", "4a", 0, 0.316, 0.0099], ["As", "4a", 0, 0.2676, 0.4019], ["S", "4a", 0, 0.0989, 0.6107], ["S", "4a", 0, 0.3695, 0.6374]], "relaxed_in": "r²SCAN", "starting_structure": "a calculated one, made by putting other elements into a structure from the Materials Project or the Crystallography Open Database and relaxing it with the learned potential PET-OMat"}, "ground_state": {"method": "r²SCAN", "program": "dft", "energy_above_hull_meV_per_atom": 0, "magnetic_order": "none"}, "notes_on_the_results": {"notes": ["The k-mesh may be coarse for the vibrations. It wasn't refined further, since a small error in their forces would change the static permittivity by under 4%.", "The least direct gap is only 0.61 eV in r²SCAN, whose gaps are usually too narrow, so the electronic permittivity and the figures that grow with it may be too large. In our tests r²SCAN's ε∞ was 7% above measurement in GaAs, but 29% in Cu₂O, whose band edge has d states.", "Of the 3.30 that the ions add to the mean permittivity, 0.92 comes from the vibration at 222 cm⁻¹ (kinetic energy 62% As and 28% S) and 0.30 from that at 243 cm⁻¹ (58% S and 34% As). The lowest vibration that adds 0.1 or more is at 44 cm⁻¹ (69% Ag and 20% Pt), and adds 0.20. The polar vibrations' mean frequency, weighted by what each adds and taken over inverse squares, is 110 cm⁻¹.", "The lowest optical vibration's kinetic energy is 94% Ag, and the highest one's 74% S and 26% As.", "With so narrow a gap the electronic permittivity can be far off."]}, "run_times": {"this_property": ["r²SCAN DFPT Γ-point phonons, permittivity and Born charges with their ground state (10 atoms, 240 k-points, 675-point k-mesh for the density and further k-points of its own for the field's response): 5.7 min on 16 vCPUs (Intel Xeon)."]}}